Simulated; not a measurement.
{"film": "MoSi2", "face": "tetragonal MoSi₂(110)", "precursor": "MoI4", "co_reactants": ["SiH2I2"], "about": "A calculated cycle of thermal atomic layer deposition (ALD), in growth on one face of the film itself, so it says nothing of nucleation on another material. Its values are calculated, and use a measurement only where they say so. The precursor and the process may never have been tried, and volatility wasn't calculated. * marks an adsorbed species, (g) a gas and (s) a solid. Formulas show which atoms are joined, and no multiple bonds.", "caveat": "In rev-vdW-DF2's tests of this slab with Cl, CO and an adatom, a finer k-mesh than the energies' moved an energy of adsorption by up to 0.005 eV (0.2%), a wider cell (where the site was the same) by 0.007 eV (0.3%), and more held layers by 0.04 eV (2.1%), where the percentages are of those energies' mean size. The film is taken to be this form of the crystal, though it may grow in another, or be amorphous.", "series": ["Thermal ALD on tetragonal MoSi₂(110) with SiH2I2, in which the metal's precursor changes", "Thermal ALD on tetragonal MoSi₂(110) from MoI4, in which the co-reactant changes", "Thermal ALD from MoI4 and SiH2I2, in which the film or its face changes"], "conditions": "MoI4 at 10 Pa for 2 s, then SiH2I2 at 100 Pa for 10 s, each followed by 5 s in vacuum.", "method": {"slab": "The slab was cut from the crystal at rev-vdW-DF2's lattice (a = 3.215, c = 7.867 Å), and is 6.8 Å thick, with its lowest 50% of atoms held and Mo and Si outermost. In rev-vdW-DF2 its surface energy is 8% above that of the lowest face that was tried, (112), at chemical potentials midway between those of the film's equilibria with its two neighbouring solids.", "dft": "Plane-wave PAW DFT in our DFT code. Each adsorbed fragment and each step was calculated alone on a slab about 11 to 14 Å wide. Learned potentials proposed poses and paths, and rev-vdW-DF2 gave the structures and the adsorbates' harmonic vibrations. r²SCAN+rVV10, optB88-vdW and RPBE are single points on those. optB88-vdW is close kin to rev-vdW-DF2, so their agreement shows little. RPBE has no dispersion, and can leave a molecule unbound on those structures, which acts as a false barrier to its landing, so its kinetics means little for bulky precursors.", "network": "The steps were listed by rule: the loss of each ligand, the scissions of small fragments, chosen transfers of H and of ligands, and the ways to volatile products. A step outside that list may be faster. A metal complex or silane that any of our cycles doses is taken only in the pose in which it lands, even where a step makes it on the face. Some have a form that is lower by 0.2 to about 2 eV, so such a step can be far too slow.", "rates": "Harmonic transition-state theory, on the adsorbates' own modes less a saddle's lowest, with those under 50 cm⁻¹ raised to that, and ideal gases with their full entropy. There's no tunnelling, and equivalent paths count once. Diffusion and a molecule's landing in its adsorbed state are assumed to have no barrier. An atom joins or leaves a solid, with no barrier, as a bare adatom. On a flat face a lone one usually lies well above the solid, so the last ligand may leave more easily at a real step or island. A metal atom can also do so with one of the face's O, as at a kink, and in a further run with one halogen. Either can give etching, which may or may not be real. Where DFT's layers of a compound film's own elements, or of Al or Zn, gather into islands, atoms also pass straight between those and the solids, which can speed etching as well as growth, though a step's values are a lone adatom's. Other atoms first have to leave theirs.", "simulation": "Our own mean-field rate equations, with 15 sites a nm² and nothing fitted to measurements, ran from the clean face for up to 100 cycles. Residues can go on building up for thousands, so even a growth that isn't marked as still changing may later fall, or stop. By-products never return, one with a metal, Si or B but no C or H leaves no faster than its vapour pressure in that functional allows (where it isn't also a reactant, and the calculated solids and 100 Pa of O2 can make it up; RPBE's is often many powers of ten above the others', and can give false etching), and the face keeps its structure. In a cycle, residues stay on top and block the face, and a solid that their chemical potentials favour is only noted. The precursor was also run by itself, on the steps that all its cycles on this face share, and once more with its metal's carbides, nitrides, oxides and phosphides free to grow and one atomic layer of the film within reach. Any carbon of its own can also become graphite, with no barrier, in a third such run, and in no other. In those three its own O, and its N except on a nitride, are crowded as its other fragments are. No other solid has a surface of its own, so the model can miss the growth of an oxide that ends a real window. The cycles ended sooner only where they repeated exactly, or were very slow to integrate. Any others are marked as still changing if their deposit varied by over 5% plus 0.005 atoms a nm² in the last 30, unless they swing. A swing's mean can depend on the time steps. The metal and each calculated compound of the film's two elements can grow, with no barrier to nucleation or to mixing, though a bare metal atom reaches a compound only through its pure solid, and one atomic layer of the earlier film can react in each cycle, or in the whole of a reactant's run by itself. Many windows rest on that depth. Si or B that nothing takes up stays adsorbed, so its dose limits itself by assumption. Bare foreign adatoms that are under 1e-20 a site name no solid, unless the face also holds islands of them, or bare carbon chains.", "crowding": "A fragment's binding weakens as in DFT's layers of it, or of one with the same two or more atoms other than H, and steeply beyond the densest, which a small cell can make too sharp for a large ligand. Any other, and NH3, is raised by the layer's spreading pressure times its van der Waals footprint, and if it's volatile by at most its binding. Any attraction in DFT's layers is left out, unless single atoms gather into islands. A gas with a calculated vapour pressure counts as volatile above 1e-4 Pa, a sharp switch that can itself start or stop the growth. Only this cycle's own layers lend their curves, so another cycle on this face may crowd the same fragment differently. A molecule that may lie on top of the layer takes almost no room, so one that evaporates slowly can pile up past a layer. A metal complex's saddle is raised as its reactants are, and any other by the mean of its two sides. There are no hydrogen bonds between unlike species, so NH3 and H2O are hindered too much. In 5678 of our rev-vdW-DF2 calculations of a fragment or a saddle in a layer of another, made after this rule was chosen, the mean rise was 0.52 eV, and 0.80 eV by this rule, whose mean error was 0.50 eV (77% of the rises' mean size). 40% of those layers were of O, CO, Cl or F, and 75% on pure metals. A full layer can jam, since a step's products need their whole size in it, which can give a false lack of growth. Growth can be very sensitive to those sizes: making one residue 7% smaller cut one cycle's a hundredfold, and giving fragments that differ only in H their own sizes, in place of one, moved some onsets by over 200 K, in several functionals alike. The model also assumes that H crowds only H, that bare metal atoms crowd only each other, that a co-reactant's own O, N, halogen, Si, B, Al or Zn species crowd only each other (but for O beside a halide or oxide precursor), and that all the rest crowd each other. In DFT's layers those groups do crowd each other. The assumption stands in for a real layer's defects and for reactions on top of it, so the groups' amounts can add up to more than a real face holds. One further run has a single group."}, "checks_against_measurements": ["This model missed our pass mark against published processes (70% of each outcome right, and temperatures within 50 K, better than guessing their median and 75% in order). So did an earlier version, whose cases guided its changes. It ran at its own doses, on flat faces, and is fitted to no case, but wasn't built blind to any. Growth counted, self-limited or not, at any temperature that the paper tried, unless one foreign solid stayed favoured. The figures are rev-vdW-DF2's. Its new cases are too few for a pass. Of 6 processes that grew the metal, it grew it in 3, but all of those are just old cases with one more dose. In 6 that grew an oxide or a nitride, it grew no metal, but nothing else either. For 7 precursors, its temperatures of decomposition were a mean 219 K from the published ones (42% of the absolute temperature; +162 K with its sign), or 120 K (23%; +40 K) if their carbon can become graphite, against 85 K for guessing their median. Many of the published ones are only upper bounds, and one is disputed. On the old cases, which are no test of the changes, it grew the metal in 19 of the 24 that did (RPBE in 4, and rev-vdW-DF2 in 2 if every adsorbate crowds every other), and wrongly in 3 of the 11 that didn't. It was off by 78 K (16%; +58 K) in 18 lowest reported temperatures of growth, against 47 K for guessing, and by 267 K (50%; +255 K) in 8 of decomposition, or 126 K (24%; +37 K) with graphite, against 86 K. Temperatures outside 50 to 650 °C count as those ends, and without graphite 9 of the 15 precursors didn't decompose below 650 °C. Most of the processes that grew the metal burn the ligands of Ru, Rh or Ir, and none confirms the model's growth from a chloride, or of a silicide or an aluminide.", "The model also missed our pass mark on published processes for Co, Cu, Ni, Pt, W and four nitrides, with no silicide or aluminide among them. They were listed beforehand, but the model was then changed after runs on closely related cycles, and a few weren't calculated. In rev-vdW-DF2 it grew the metal in 13 of 15 that did (7 if every adsorbate crowds every other, and 4 in RPBE), though two of those were only a Cu precursor's own decomposition. The count stayed at 13 until more of nitrogen's steps were added, which made it 14, but that came after these results had been seen, so the gain is no test. It grew the metal in just 2 of 12 more that had been set aside as poorer tests. It grew a conducting nitride in 2 of 10 that did, and only from 450 °C. Of 28 that gave an oxide, another nitride or nothing, it wrongly grew the conductor in 11 (4 with that crowding), and nothing in 14. With O₂ or O₃ as the only co-reactant, all 12 processes of Co, Cu, Ni and W really gave oxides, but it gave the metal in 7. It was off by a mean 122 K (23% of the absolute temperature; +89 K with its sign) in 11 lowest reported temperatures of growth, most of all on the nitrides, against 79 K for guessing their median. In 11 temperatures of decomposition, many only bounds and none on Cu or Ni, it was off by 264 K (51%; +264 K), or 135 K (26%; +84 K) with graphite, against 66 K. Those figures count as 650 °C the 2 that didn't grow below that, and the 7 that didn't decompose (1 with graphite).", "Against the tabulated enthalpies of 26 whole reactions of 12 precursors (halides, carbonyls and RuO₄), for each molecule of precursor, the mean absolute error was 1.57 eV (47% of the mean size) in rev-vdW-DF2, 1.59 (47%) in r²SCAN+rVV10, 1.94 (57%) in optB88-vdW and 1.76 (52%) in RPBE. Every one was too far uphill in every method, so the methods' spread doesn't show this error. VASP repeated three of them in all but RPBE, and was a further 0.05 to 0.36 eV uphill (2% to 13% of the error). In rev-vdW-DF2, 93 differences between them of over 0.3 eV (5.1 on average) were 15% off, and 95% had the right sign. So rev-vdW-DF2 missed our pass mark (0.5 eV and 15%). For 3 that burn two precursors' ligands, the mean absolute error was 5.53 eV (8.9% of the mean size) in rev-vdW-DF2, 4.46 (7.1%) in r²SCAN+rVV10, 5.67 (9.1%) in optB88-vdW and 4.88 (7.8%) in RPBE. So rev-vdW-DF2 missed our pass mark (the same).", "Against 15 barriers of small molecules on Ru, Rh, Ir and NiAl, derived from measurements (three are those of functionals that match molecular beams, one of them RPBE), the mean absolute error was 0.41 eV (46% of the mean size) in rev-vdW-DF2, 0.50 (55%) in r²SCAN+rVV10, 0.35 (39%) in optB88-vdW and 0.16 (18%) in RPBE. On average rev-vdW-DF2 put the 7 from the gas 0.56 eV (77%) too low, the 5 splittings on the surface 0.29 eV (31%) too low and the 3 recombinations 0.28 eV (22%) too high. In rev-vdW-DF2, 29 differences between them of over 0.2 eV (0.87 on average) were 58% off, and 86% had the right sign. So rev-vdW-DF2 missed our pass mark (0.2 eV and 25%, with differences under 50% off and 85% right in sign). RPBE met it. Trends between faces are barely tested. No measured case had a halogen, a precursor or a large ligand, or was on Mo or a silicide.", "Against 9 binding energies of H, O and small molecules on Ru, Rh and Ir, derived from measurements, the mean absolute error was 0.33 eV (29% of the mean size) in rev-vdW-DF2, 0.49 (43%) in r²SCAN+rVV10, 0.33 (29%) in optB88-vdW and 0.29 (25%) in RPBE. In rev-vdW-DF2, all of them were too strong. RPBE's error is mostly that of NH₃ and two alkanes, which it binds too weakly or not at all. In rev-vdW-DF2, 7 differences between them of over 0.2 eV (0.61 on average) were 25% off, and 100% had the right sign. So rev-vdW-DF2 missed our pass mark (0.2 eV and 25%, with differences under 50% off and 85% right in sign). Trends between faces are barely tested. No measured case had a halogen, a precursor or a large ligand, or was on Mo or a compound."], "this_network": {"fragments": 25, "steps": {"with a saddle": 25, "with no saddle on their lowest proposed path": 5, "with an estimated top": 2, "dropped, since a fragment of theirs falls apart by itself": 1}, "layers": 6}, "how_steps_are_given": "Each functional's list is the reaction energy and the barrier (electronic, in eV), and log10 of the rate constant per second at 200, 300 and 400 °C. All are for the bare face, and count from reactants that lie apart, so crowding changes them. A rate is the constant times each reactant's coverage, and a landing's is for one site at its dose's pressure. The bonds and the prefactor are rev-vdW-DF2's, and the prefactor goes with the electronic barrier at 300 °C. The lists of fastest steps rank only scissions, chosen transfers and desorption, and not additions or most other reverse steps, which may be faster.", "cycle": {"simulation": "rev-vdW-DF2's at 375 °C", "outcome": "self-limited growth", "its last cycle's balance for each Mo atom, to two figures, without traces but with side reactions, which an endless supply of gas can make huge": "MoI4(g) + 190 SiH2I2(g) → MoSi2(s) + 2.6 SiI4(g) + 2.6 SiHI3(g) + 180 SiI2(g) + 190 H2(g) + 0.046 I2(g)", "route": "One closed route along that cycle's net flows, for one unit of MoSi2. Others run beside it, so its net reaction needn't be the balance.", "net": {"reaction": "MoI4(g) + 6 SiH2I2(g) → MoSi2(s) + 4 SiI4(g) + 6 H2(g)", "electronic energy, and free energy at 200, 300 and 400 °C with each gas at 1 bar, in eV": {"rev-vdW-DF2": [-3.52, -4.39, -4.54, -4.7], "r²SCAN+rVV10": [-3.09, -3.96, -4.11, -4.27], "optB88-vdW": [-2.86, -3.74, -3.88, -4.04], "RPBE": [-2.2, -3.07, -3.22, -3.38]}, "agreement": "The functionals agree on the sign at 300 °C, where they differ by up to 1.32 eV, or 34% of its mean size.", "by_other_methods": {"about": "Enthalpy at 298 K, partly from measurement. The gases and the solid's free atoms are in each method, in Gaussians, with rev-vdW-DF2's vibrations. The atoms condense by their elements' measured enthalpies of sublimation (CRC Handbook, 2000), and a compound forms from its elements in rev-vdW-DF2. It has no spin–orbit coupling, whose lowering of a heavy atom would put deposition further downhill. No rate or simulation uses it. Against the tabulated enthalpies of 12 reductions of gaseous halides and oxides by H₂, the mean absolute error was 0.46 eV (20% of the mean size) in ωB97M-V, 0.55 (23%) in ωB97M(2) and 0.35 (15%) in CCSD(T). So ωB97M-V missed our pass mark (0.5 eV and 15%). On the 26 reactions by which the slabs' methods were checked, the mean absolute error was 0.72 eV (21% of the mean size) in ωB97M-V, 0.85 (25%) in ωB97M(2) and 0.32 (9.4%) in CCSD(T). On the 3 that burn ligands, the mean absolute error was 1.68 eV (2.7% of the mean size) in ωB97M-V, 1.68 (2.7%) in ωB97M(2) and 0.32 (2.1%) in CCSD(T) (on the 1 that gave a value). No scored case had Rh or Ir.", "enthalpy_at_25_°C_eV": {"CCSD(T)": -4.39, "ωB97M-V": -4.38, "ωB97M(2)": -3.95}}}, "doses": [{"dose": "MoI4", "sum": "MoI4(g) + 3 Si* → MoSi2(s) + SiI4(g)", "steps": [{"step": "MoI4(g) → MoI4*", "rev-vdW-DF2": [-6.08, 0.0, 3.5, 3.5, 3.4], "r²SCAN+rVV10": [-6.12, 0.0, 3.5, 3.5, 3.4], "optB88-vdW": [-5.9, 0.0, 3.5, 3.5, 3.4], "RPBE": [-3.82, 0.0, 3.5, 3.5, 3.4]}, {"step": "SiI4* → SiI4(g)", "rev-vdW-DF2": [3.22, 3.22, -16.5, -10.7, -6.7], "r²SCAN+rVV10": [3.08, 3.08, -15.0, -9.5, -5.6], "optB88-vdW": [3.24, 3.24, -16.7, -10.8, -6.8], "RPBE": [1.49, 1.49, 2.0, 4.5, 6.3], "log10_prefactor": 17.6}, {"step": "MoI4* + SiI3* → MoI3* + SiI4*", "note": "Its lowest proposed path had no saddle. Any further barrier is the height of a pose on that path over the lowest one.", "rev-vdW-DF2": [1.16, 1.16, 0.9, 3.2, 4.7], "r²SCAN+rVV10": [1.4, 1.4, -1.6, 1.1, 3.0], "optB88-vdW": [1.06, 1.06, 2.0, 4.1, 5.5], "RPBE": [1.0, 1.23, 0.3, 2.7, 4.3], "log10_prefactor": 13.3}, {"step": "MoI3* → MoI2* + I*", "rev-vdW-DF2": [0.29, 0.56, 6.4, 7.4, 8.1], "r²SCAN+rVV10": [0.29, 0.56, 6.4, 7.4, 8.1], "optB88-vdW": [0.26, 0.57, 6.3, 7.3, 8.1], "RPBE": [0.21, 0.57, 6.3, 7.4, 8.1], "bonds_at_the_saddle": "Mo–I 5.69 Å", "log10_prefactor": 12.4}, {"step": "MoI2* → MoI* + I*", "rev-vdW-DF2": [0.67, 0.78, 4.4, 5.9, 6.9], "r²SCAN+rVV10": [0.75, 0.94, 2.8, 4.5, 5.7], "optB88-vdW": [0.64, 0.76, 4.6, 6.0, 7.0], "RPBE": [0.61, 0.79, 4.4, 5.8, 6.8], "bonds_at_the_saddle": "Mo–I 3.81 Å", "log10_prefactor": 12.7}, {"step": "MoI* → Mo* + I*", "rev-vdW-DF2": [0.58, 0.71, 5.2, 6.5, 7.4], "r²SCAN+rVV10": [0.72, 0.86, 3.6, 5.2, 6.3], "optB88-vdW": [0.69, 5.4, 6.7, 7.6], "RPBE": [0.57, 0.7, 5.3, 6.6, 7.5], "bonds_at_the_saddle": "Mo–I 3.88 Å", "log10_prefactor": 12.8}, {"step": "Si* + I* → SiI*", "note": "Its lowest proposed path had no saddle. Any further barrier is the height of a pose on that path over the lowest one.", "rev-vdW-DF2": [0.36, 0.39, 8.1, 8.8, 9.3], "r²SCAN+rVV10": [0.42, 0.42, 7.9, 8.7, 9.2], "optB88-vdW": [0.4, 0.44, 7.6, 8.4, 9.0], "RPBE": [0.36, 0.44, 7.6, 8.4, 9.0], "log10_prefactor": 12.3}, {"step": "SiI* + I* → SiI2*", "rev-vdW-DF2": [0.23, 0.24, 9.9, 10.4, 10.7], "r²SCAN+rVV10": [0.4, 0.4, 8.3, 9.0, 9.5], "optB88-vdW": [0.27, 0.28, 9.5, 10.0, 10.4], "RPBE": [0.38, 0.39, 8.3, 9.1, 9.6], "bonds_at_the_saddle": "I–Si 3.06 Å", "log10_prefactor": 12.5}, {"step": "SiI2* + I* → SiI3*", "rev-vdW-DF2": [0.27, 0.54, 6.8, 7.8, 8.5], "r²SCAN+rVV10": [0.19, 0.6, 6.2, 7.3, 8.1], "optB88-vdW": [0.27, 0.53, 6.9, 7.9, 8.6], "RPBE": [0.07, 0.56, 6.6, 7.6, 8.4], "bonds_at_the_saddle": "Si–I 2.93 Å", "log10_prefactor": 12.6}, {"step": "Mo* → Mo(s)", "reaction_energy_eV": {"rev-vdW-DF2": -1.89, "r²SCAN+rVV10": -2.04, "optB88-vdW": -1.8, "RPBE": -1.8}}, {"step": "1/2 Mo(s) + Si* → 1/2 MoSi2(s)", "times": "2", "reaction_energy_eV": {"rev-vdW-DF2": -0.36, "r²SCAN+rVV10": -0.43, "optB88-vdW": -0.25, "RPBE": -0.44}}]}, {"dose": "SiH2I2", "sum": "6 SiH2I2(g) → 3 SiI4(g) + 6 H2(g) + 3 Si*", "steps": [{"step": "SiH2I2(g) → SiH2I2*", "times": "6", "rev-vdW-DF2": [-2.84, 0.0, 4.7, 4.6, 4.6], "r²SCAN+rVV10": [-2.76, 0.0, 4.7, 4.6, 4.6], "optB88-vdW": [-2.7, 0.0, 4.7, 4.6, 4.6], "RPBE": [-1.42, 0.0, 4.7, 4.6, 4.6]}, {"step": "SiH2I2* → SiH2I* + I*", "times": "6", "note": "In DFT further bonds parted beyond its top.", "rev-vdW-DF2": [-0.01, 0.17, 10.6, 11.0, 11.2], "r²SCAN+rVV10": [-0.07, 0.16, 10.7, 11.0, 11.3], "optB88-vdW": [-0.14, 0.17, 10.7, 11.0, 11.3], "RPBE": [-0.19, 0.18, 10.6, 10.9, 11.1], "bonds_at_the_saddle": "Si–I 2.96 Å", "log10_prefactor": 12.5}, {"step": "SiH2I* → SiHI* + H*", "times": "6", "rev-vdW-DF2": [0.16, 0.23, 11.0, 11.4, 11.6], "r²SCAN+rVV10": [0.21, 0.24, 10.9, 11.2, 11.5], "optB88-vdW": [0.21, 0.32, 10.0, 10.6, 10.9], "RPBE": [0.29, 0.32, 10.1, 10.6, 10.9], "bonds_at_the_saddle": "Si–H 2.36 Å", "log10_prefactor": 13.4}, {"step": "SiHI* → SiI* + H*", "times": "6", "note": "Its top isn't a converged saddle, but is held where a learned potential's was. In DFT further bonds parted beyond its top.", "rev-vdW-DF2": [-0.14, 0.0, 13.0, 13.0, 12.9], "r²SCAN+rVV10": [-0.15, 0.04, 12.6, 12.6, 12.6], "optB88-vdW": [-0.13, 0.02, 12.8, 12.7, 12.7], "RPBE": [-0.13, 0.06, 12.3, 12.3, 12.4], "log10_prefactor": 13.0}, {"step": "SiI* → Si* + I*", "times": "3", "note": "Its lowest proposed path had no saddle. Any further barrier is the height of a pose on that path over the lowest one.", "rev-vdW-DF2": [-0.36, 0.03, 11.9, 12.0, 12.0], "r²SCAN+rVV10": [-0.42, 0.0, 12.3, 12.2, 12.2], "optB88-vdW": [-0.4, 0.04, 11.8, 11.9, 11.9], "RPBE": [-0.36, 0.08, 11.4, 11.5, 11.6], "log10_prefactor": 12.2}, {"step": "SiI* + I* → SiI2*", "times": "3", "values": "as above"}, {"step": "SiI2* + I* → SiI3*", "times": "3", "values": "as above"}, {"step": "SiI3* + I* → SiI4*", "times": "3", "rev-vdW-DF2": [0.84, 1.14, 0.1, 2.2, 3.7], "r²SCAN+rVV10": [0.88, 1.19, -0.5, 1.7, 3.3], "optB88-vdW": [0.8, 1.08, 0.6, 2.6, 4.1], "RPBE": [0.85, 1.13, 0.2, 2.3, 3.7], "bonds_at_the_saddle": "I–Si 3.81 Å", "log10_prefactor": 12.2}, {"step": "SiI4* → SiI4(g)", "times": "3", "values": "as above"}, {"step": "2 H* → H2*", "times": "6", "rev-vdW-DF2": [-0.14, 0.15, 11.0, 11.3, 11.5], "r²SCAN+rVV10": [-0.21, 0.1, 11.5, 11.7, 11.8], "optB88-vdW": [-0.1, 0.22, 10.3, 10.7, 11.0], "RPBE": [-0.2, 0.11, 11.4, 11.6, 11.8], "bonds_at_the_saddle": "H–H 1.38 Å", "log10_prefactor": 12.6}, {"step": "H2* → H2(g)", "times": "6", "rev-vdW-DF2": [0.61, 0.61, 8.6, 9.6, 10.3], "r²SCAN+rVV10": [0.69, 0.69, 7.7, 8.9, 9.7], "optB88-vdW": [9.3, 10.1, 10.7], "RPBE": [0.38, 0.38, 11.1, 11.6, 12.0], "log10_prefactor": 15.0}]}]}, "competing_reactions": {"fastest_steps_of_each_reactant_and_ligand": {"MoI4*": [{"step": "MoI4* → MoI3* + I*", "rev-vdW-DF2": [0.32, 0.53, 7.4, 8.4, 9.1], "r²SCAN+rVV10": [0.51, 0.58, 6.9, 7.9, 8.7], "optB88-vdW": [0.26, 0.47, 8.1, 8.9, 9.5], "RPBE": [0.15, 0.5, 7.8, 8.7, 9.3], "bonds_at_the_saddle": "Mo–I 4.63 Å", "log10_prefactor": 13.1}, {"step": "MoI4* + SiI3* → MoI3* + SiI4*", "values": "as above"}, {"step": "MoI4* + Si* → MoI3* + SiI*", "rev-vdW-DF2": [0.68, -0.1, 2.2, 3.8], "r²SCAN+rVV10": [0.93, 1.2, 0.0, 2.2, 3.8], "optB88-vdW": [0.66, 1.17, 0.3, 2.5, 4.1], "RPBE": [0.51, 1.0, 2.2, 4.1, 5.4], "bonds_at_the_saddle": "Mo–I 5.26 Å, I–Si 2.50 Å", "log10_prefactor": 12.8}, {"step": "MoI4* → MoI4(g)", "rev-vdW-DF2": [6.08, 6.08, -44.9, -33.8, -26.0], "r²SCAN+rVV10": [6.12, 6.12, -45.3, -34.1, -26.3], "optB88-vdW": [5.9, 5.9, -42.9, -32.2, -24.6], "RPBE": [3.82, 3.82, -20.8, -13.9, -9.1], "log10_prefactor": 19.7}], "SiH2I2*": [{"step": "SiH2I2* → SiH2I* + I*", "values": "as above"}, {"step": "SiH2I2* → SiHI2* + H*", "rev-vdW-DF2": [0.0, 7.1, 8.1, 8.8], "r²SCAN+rVV10": [0.02, 0.6, 6.5, 7.7, 8.5], "optB88-vdW": [-0.05, 0.48, 7.8, 8.7, 9.3], "RPBE": [0.02, 7.0, 8.1, 8.8], "bonds_at_the_saddle": "Si–H 3.36 Å", "log10_prefactor": 12.9}, {"step": "SiH2I2* → SiH2I2(g)", "rev-vdW-DF2": [2.84, 2.84, -13.0, -7.8, -4.2], "r²SCAN+rVV10": [2.76, 2.76, -12.1, -7.0, -3.6], "optB88-vdW": [2.7, 2.7, -11.5, -6.6, -3.1], "RPBE": [1.42, 1.42, 2.1, 4.7, 6.4], "log10_prefactor": 17.2}]}, "the_precursor_alone": {"about": "One dose and purge of the precursor on the clean face at 400 °C, in rev-vdW-DF2's simulation.", "gases_given_off_less_taken_up_per_nm2": {"MoI4(g)": -4.6, "I2(g)": 1.1, "I(g)": 0.072, "SiI4(g)": 0.066, "MoI3(g)": 0.053}, "left_on_each_nm2": {"SiI3*": 2.4, "MoI4*": 1.9, "SiI2*": 0.22, "MoI3*": 0.091}, "doubt": "For its gases to leave at 400 °C, the model's crowding has to weaken their binding: I2's by at least 1.3 eV. On a real face they may stay, or react in another way.", "one_of_its_routes": "MoI4(g) → MoI4*", "steps": [{"step": "MoI4(g) → MoI4*", "values": "as above"}]}, "by_thermodynamics": {"about": "Each reactant's most favourable overall reaction by itself or with the film, whatever its rate, among the calculated solids and this network's gases, by rev-vdW-DF2's free energy at 300 °C.", "MoI4": {"reaction": "8/7 MoSi2(s) + MoI4(g) → 3/7 Mo5Si3(s) + SiI4(g)", "electronic energy, and free energy at 200, 300 and 400 °C with each gas at 1 bar, in eV": {"rev-vdW-DF2": [-1.22, -1.12, -1.11, -1.08], "r²SCAN+rVV10": [-0.94, -0.85, -0.83, -0.81], "optB88-vdW": [-1.18, -1.09, -1.07, -1.05], "RPBE": [-0.91, -0.82, -0.8, -0.78]}, "agreement": "The functionals agree on the sign at 300 °C, where they differ by up to 0.31 eV, or 33% of its mean size."}, "SiH2I2": {"reaction": "SiH2I2(g) → 1/2 Si(s) + 1/2 SiI4(g) + H2(g)", "electronic energy, and free energy at 200, 300 and 400 °C with each gas at 1 bar, in eV": {"rev-vdW-DF2": [-0.11, -0.29, -0.32, -0.35], "r²SCAN+rVV10": [-0.06, -0.24, -0.27, -0.3], "optB88-vdW": [-0.1, -0.27, -0.3, -0.34], "RPBE": [0.06, -0.11, -0.14, -0.17]}, "agreement": "The functionals agree on the sign at 300 °C, where they differ by up to 0.18 eV, or 70% of its mean size."}}, "decomposition_in_the_gas": {"method": "Single points in Gaussian bases in our DFT code, on PBE0-D3(BJ) structures, for the single steps that a search with the learned potential OrbMol-v2 found likeliest. Saddles have transition-state theory's rates, and bonds that break without one a ceiling, from rejoining at every collision. The rates are for 10 Pa of the vapour in 100 Pa of N2, and are forward ones alone, so less is lost where the products rejoin. Surfaces, chains and routes of several steps aren't counted, and can be far faster. Against 5 measured rates of silanes' and aluminium alkyls' eliminations at high pressure, the rates were off by a mean factor of 18.1 in ωB97M-V, 19.8 in PBE0-D3(BJ) and 86.0 in r²SCAN-D4. As free-energy barriers, in ωB97M-V, 8 differences between them of over 0.2 eV (0.68 on average) were 29% off, and 100% had the right sign. So ωB97M-V missed our pass mark (tenfold, with differences under 50% off and 85% right in sign). No transition metal's rate was checked, nor the slowing at low pressure. These rates aren't in the simulation.", "MoI4": {"fastest_at_400_°C": "MoI4 → MoI3 + I", "doubts": ["Some of these results are doubtful; see the notes after them."], "log10 of a ceiling on the calculated channels' forward rate per second at 200, 300 and 400 °C": {"ωB97M-V": [-5.8, -2.7, -0.6], "PBE0-D3(BJ)": [-8.7, -5.0, -2.5], "r²SCAN-D4": [-10.2, -6.2, -3.5], "ωB97M(2)": [-9.8, -5.8, -3.2], "CCSD(T)": [-8.4, -4.8, -2.3]}, "notes_on_the_results": {"doubts": ["ωB97M-V's energy of MoI4 → MoI3 + I is 27 kJ/mol below CCSD(T)'s 251 (both electronic), so the main value is unsure."]}}, "SiH2I2": {"fastest_at_400_°C": "SiH2I2 → SiHI + HI", "log10 of the calculated channels' forward rate per second at 200, 300 and 400 °C": {"ωB97M-V": [-13.2, -8.7, -5.7], "PBE0-D3(BJ)": [-14.2, -9.5, -6.2], "r²SCAN-D4": [-14.1, -9.3, -6.1], "ωB97M(2)": [-13.8, -9.3, -6.1], "CCSD(T)": [-13.5, -9.0, -5.8]}}}}, "simulated_growth": {"about": "Simulated every 25 °C. Growth is the metal's atoms a nm² in the last cycle, and counts from 0.15. It's unlimited, as in chemical vapour deposition, if it's over 30 or if a dose of the precursor by itself still deposits over a quarter as much after 200 to 1,900 s of it, on the shared steps, which lack any traps or routes that this cycle's add. That deposit may then still be changing, by tenfold or more. What one reactant deposits otherwise is named at about that share, and etching is a net loss of the metal. Such rates assume an endless supply of gas. Self-limited growth needn't be saturated, since the cycle may clear the residues that stop a reactant by itself. A window is where growth is self-limited, the metal's share of the deposit is within 9 at.% of the film's, the precursor doesn't go on depositing with its residues, and no foreign solid is named. One is named only if it's favoured at the end of every dose (in unlimited growth, of the precursor's), among the elements and the incomplete set of compounds, nearly all binary, that were calculated. The face also has to hold over one atom a nm² of each of its foreign elements, even if only in whole ligands, so a solid may be favoured within a window too. Of several, the one that gains most for each of its atoms is named, though another may be more stable. All four functionals put every checked deposition from a halide, a carbonyl or RuO4 too far uphill, by about half of its enthalpy's mean size, so a lack of growth, or etching, may be false even where they agree.", "doubt": "Any metal from the precursor by itself grows at this compound face's rates, though it would soon cover the face, so such growth may be false. MoI3 leaves as fast as its vapour pressure in the model allows at 400 to 475 °C in rev-vdW-DF2; 425 to 575 °C in r²SCAN+rVV10; 425 to 500 °C in optB88-vdW. That rate is an upper bound, and the pressure can be several powers of ten off, so any etching, onset or end of growth there is unsure. In rev-vdW-DF2 MoI4's dose is over 10,000 times its vapour pressure at 50 to 75 °C, so it would probably just condense there. The model doesn't let it, so any growth there may be false. Whether rev-vdW-DF2 has a window rests on which adsorbates are assumed to crowd each other.", "rev-vdW-DF2": {"°C": [100, 150, 200, 250, 300, 350, 400], "Mo in a cycle": [0, 0, 0, 0, 0.05, 0.79, 4.5], "Si in a cycle": [0, 0, 0, 0, 0.1, 1.6, 8.9], "Mo from the precursor alone": [0, 0, 0.023, 0, 0, 0.06, 0.59], "at_300_°C_where_the_cycles_give_no_growth": {"left_on_each_nm2": {"Si*": 14, "MoI4*": 2.0, "MoI3*": 0.18}, "most_limiting_step": "MoI2* → MoI* + I*, in the dose and purge of MoI4. Its barrier on the bare face is 0.78 eV. Made ten times faster both ways, it raises the growth a few cycles later from 0.05 to 0.13, the most of 21 tried that pile up no residue. Over the last 20 of 200 more cycles the mean growth is 0.13 with that haste, and 0.05 without."}}, "r²SCAN+rVV10": {"°C": [100, 150, 200, 250, 300, 350, 400], "Mo in a cycle": [0, 0, 0, 0, 0, 0.019, 0.24], "Si in a cycle": [0, 0, 0, 0, 0, 0.037, 0.48], "Mo from the precursor alone": [0, 0, 0, 0.011, 0.005, 0, 0.013], "at_375_°C_where_the_cycles_give_no_growth": {"left_on_each_nm2": {"Si*": 14, "MoI4*": 2.0}, "most_limiting_step": "SiI4* → SiI4(g), in the dose and purge of MoI4. Its barrier on the bare face is 3.08 eV. Made ten times faster both ways, it raises the growth a few cycles later from 0.077 to 0.15, the most of 23 tried that pile up no residue. Over the last 20 of 200 more cycles the mean growth is 0.15 with that haste, and 0.077 without."}}, "optB88-vdW": {"outcomes": {"50 to 275 °C": "no growth of MoSi2", "425 °C": "unlimited growth", "450 to 500 °C": "unlimited growth; a dose converts or removes nearly all of the main solid within reach, so the amounts may depend on that assumed depth", "525 to 650 °C": "unlimited growth"}, "°C": [100, 150, 200, 250, 300, 350, 400], "Mo in a cycle": [0, 0, 0, 0.0051, 0.17, 2.2, 5.1], "Si in a cycle": [0, 0, 0, 0.01, 0.33, 4.5, 10], "Mo from the precursor alone": [0, 0, 0.0076, 0, 0, 0.068, 0.65], "at_275_°C_where_the_cycles_give_no_growth": {"left_on_each_nm2": {"Si*": 14, "MoI4*": 1.9, "MoI3*": 0.24}, "most_limiting_step": "MoI2* → MoI* + I*, in the dose and purge of MoI4. Its barrier on the bare face is 0.76 eV. Made ten times faster both ways, it raises the growth a few cycles later from 0.031 to 0.09, the most of 21 tried that pile up no residue. Over the last 20 of 200 more cycles the mean growth is 0.09 with that haste, and 0.031 without."}}, "RPBE": {"outcomes": {"50 to 225 °C": "no growth of MoSi2", "350 to 425 °C": "unlimited growth; a dose converts or removes nearly all of the main solid within reach, so the amounts may depend on that assumed depth", "450 to 650 °C": "unlimited growth"}, "°C": [100, 150, 200, 250, 300, 350, 400], "Mo in a cycle": [0, 0, 0, 0.34, 3.4, 9.6, 32], "Si in a cycle": [0, 0, 0.0098, 0.68, 6.7, 19, 64], "Mo from the precursor alone": [0, 0, 0, 0.008, 0.24, 2.6, 24], "at_225_°C_where_the_cycles_give_no_growth": {"left_on_each_nm2": {"Si*": 14, "MoI4*": 1.5, "MoI3*": 0.4, "I*": 0.06}, "most_limiting_step": "MoI* → Mo* + I*, in the dose and purge of MoI4. Its barrier on the bare face is 0.70 eV. Made ten times faster both ways, it raises the growth a few cycles later from 0.046 to 0.29, the most of 24 tried that pile up no residue. Over the last 20 of 200 more cycles the mean growth is 0.29 with that haste, and 0.046 without. It makes a bare adatom, which real growth may not need."}}, "rev-vdW-DF2, if every adsorbate crowds every other": {"50 to 400 °C": "no growth of MoSi2", "425 to 650 °C": "unlimited growth"}, "rev-vdW-DF2, if a metal atom can join or leave the film with one halogen, as at a kink": {"50 to 275 °C": "no growth of MoSi2", "400 to 450 °C": "unlimited growth", "475 °C": "unlimited growth; a dose converts or removes nearly all of the main solid within reach, so the amounts may depend on that assumed depth", "500 to 650 °C": "unlimited growth"}}, "one_simulated_cycle": {"about": "Cycle 5 of rev-vdW-DF2's simulation at 375 °C, on each nm². Only the largest amounts are given.", "doses": [{"dose": "MoI4", "gases_given_off_less_taken_up": {"MoI4(g)": -2.5, "SiI4(g)": 1.1, "SiI2(g)": 0.51, "I2(g)": 0.034, "MoI3(g)": 0.0084, "I(g)": 0.0069}, "left_after_its_purge": {"Si*": 5.4, "MoI4*": 1.9, "SiI3*": 1.2, "SiI2*": 0.32, "SiI*": 0.19, "MoI3*": 0.12}, "change_in_solids": {"MoSi2(s)": 2.4}}, {"dose": "SiH2I2", "gases_given_off_less_taken_up": {"SiH2I2(g)": -470, "H2(g)": 470, "SiI2(g)": 460, "SiHI3(g)": 6.5, "SiI4(g)": 5.4, "I2(g)": 0.08, "HI(g)": 0.017}, "left_after_its_purge": {"Si*": 13, "MoI4*": 1.8, "MoI3*": 0.092}, "change_in_solids": {"MoSi2(s)": 0.075}}]}, "simulated_window_up_to_400_°C": {"rev-vdW-DF2": "325 to 400 °C", "r²SCAN+rVV10": "400 °C", "optB88-vdW": "300 to 400 °C", "RPBE": "250 to 325 °C", "agreement": "All have one, but no temperature is in all of them.", "rev-vdW-DF2, if every adsorbate crowds every other": "none", "rev-vdW-DF2, if a metal atom can join or leave the film with one halogen, as at a kink": "300 to 375 °C"}}